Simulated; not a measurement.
{"formula": "Na2Mg2BiAs", "space_group": "P4mm", "property": "refractive index and optical absorption", "method": {"name": "r²SCAN+rVV10 by independent particles, moved to HSE06's gap, without excitons, local fields, phonons or spin–orbit coupling", "program": "dft", "known_error": "In our test on PbTe, whose gap spin–orbit coupling nearly closes, this method falsely made it a solar cell of 28% efficiency."}, "notes": ["If p, d or f levels of Bi form a band edge, spin–orbit coupling mixes them, which can shrink the spread between polarisations.", "The onsets share the error of HSE06's gap. In our tests on 56 compounds of Tl, Pb or Bi, HSE06 without spin–orbit coupling missed the measured gap by 0.5 eV on average, and was usually too wide.", "The remaining notes are on the crystal's structure and ground state.", "The ground state's two gaps alone don't show whether spin–orbit coupling has inverted the bands.", "Without spin–orbit coupling, the gap in r²SCAN+rVV10 of a compound of Pb, Bi or Po can be far wider than the real one, as it is in PbTe and Bi₂Te₃.", "With spin–orbit coupling a gap in r²SCAN+rVV10 is usually too narrow, unless the bands are inverted, so it needn't be nearer the real one than the gap without."], "caution": "Some of these results are doubtful; see the notes after them.", "values": {"refractive_index_at_long_wavelengths": 2.98, "electronic_permittivity": 8.88, "refractive_index_at_589_nm": 3.54, "refractive_index_at_589_nm_by_polarisation": {"across c": 3.63, "along c": 3.34}, "birefringence_at_long_wavelengths": 0.091, "birefringence_at_589_nm": 0.297, "abbe_number": null, "onset_of_direct_absorption_at_1_per_μm_eV": 1.03, "onset_above_band_gap_eV": 0.15, "onset_of_direct_absorption_at_10_per_μm_eV": 2.37, "direct_absorption_at_589_nm_per_μm": 6.2, "efficiency_of_an_ideal_solar_cell_0.5_μm_thick_by_direct_absorption_percent": 23.5}, "structure": {"cell": {"a": 4.534, "c": 7.442}, "sites": [["Na", "1a", 0, 0, 0], ["Na", "1b", 0.5, 0.5, 0.2748], ["Mg", "2c", 0.5, 0, 0.6623], ["Bi", "1a", 0, 0, 0.4175], ["As", "1b", 0.5, 0.5, 0.8653]], "relaxed_in": "r²SCAN+rVV10", "starting_structure": "a calculated one from the Open Quantum Materials Database"}, "ground_state": {"method": "r²SCAN+rVV10", "program": "dft", "energy_above_hull_meV_per_atom": 26, "magnetic_order": "none"}, "notes_on_the_results": {"notes": ["Spin–orbit coupling takes much of HSE06's gap, so this spectrum, which lacks it, may be far from the real one.", "Every transition is moved up by 0.06 eV, which makes the least direct gap 0.92 eV, as in HSE06. The band gap in HSE06 is 0.88 eV, and without phonons nothing is absorbed between the two.", "The transition across r²SCAN+rVV10's least direct gap, at Γ, is allowed: its Kane energy 2|p|²/m is 4.02 eV, as a mean over polarisations (6.0 across c and 0.00 along c). That is summed over the 2 transitions within about 0.03 eV of the lowest.", "Some polarisation reaches 1 per μm at 0.97 eV, and at 1.54 eV all of them do, a spread of 0.57 eV. By axis, it is first reached at 0.97 eV across c and 1.54 eV along c. In between, the strongest absorption falls back to 1.9 per μm, at 1.54 eV.", "Up to 8 eV, the mean ε₂, smoothed by 0.1 eV, has a peak of 19 at 3.6 eV.", "Light of 589 nm lies above the direct gap, so the index there is the real part of a complex one, which we haven't tested and which can change fast with the wavelength. The mean index rises by 0.3888 from 656 to 486 nm, for an Abbe number of 6.5, which doesn't count, since the crystal absorbs at or near those wavelengths.", "Sunlight (AM1.5G) offers 52.1 mA/cm² above the band gap of 0.88 eV, of which a film 500 nm thick on a mirror, with no reflection at its front, absorbs 43.7. With only the radiative loss of a perfect absorber with that gap, a film's efficiency would be 23.5%.", "Spin–orbit coupling, which is left out, narrows the least direct gap by 0.45 eV, and may move the onsets by as much. The absorption at 589 nm could then be much stronger. A solar cell's efficiency could be far from this one.", "Spin–orbit coupling may invert these bands, which would make this spectrum's edge false."]}, "run_times": {"this_property": ["HSE06 single point with band energies (6 atoms, 108 k-points, bands at 3 k-points): 12 s on 16 vCPUs (Intel Xeon).", "r²SCAN+rVV10 single point with independent-particle optics (6 atoms, 192 k-points, 48-point k-mesh for the optics, 63 bands, k·p interpolation between the k-points): 59 s on 4 vCPUs (Intel Xeon).", "r²SCAN+rVV10 single point with independent-particle optics (6 atoms, 192 k-points, 1 k-point for the optics, 10 empty bands): 28 s on 4 vCPUs (Intel Xeon).", "Together these used 9.0 vCPU-minutes."]}}